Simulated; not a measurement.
{"fragment": "chd", "formula": "C6H8", "covered_by": "hfac*, 2 in the cell, or 1.3 a nm²", "abbreviations": {"chd": "1,3-cyclohexadiene, C6H8", "hfac": "hexafluoroacetylacetonate, C5HO2F6"}, "face": "Ru(0001)", "about": "Part of a network of reactions for the thermal atomic layer deposition of Ru on itself. The slab was cut from the crystal at rev-vdW-DF2's lattice (a = 2.711, c = 4.276 Å), and is 6.4 Å thick, with its lowest 50% of atoms held. In rev-vdW-DF2's tests of this slab with Cl, CO and an adatom, a finer k-mesh than the energies' moved an energy of adsorption by up to 0.01 eV (0.5%), a wider cell (where the site was the same) by 0.01 eV (0.6%), and more held layers by 0.07 eV (3.3%), where the percentages are of those energies' mean size.", "method": "Plane-wave PAW DFT in our DFT code. rev-vdW-DF2 made the structures and vibrations, from starts that learned potentials proposed, and r²SCAN+rVV10, optB88-vdW and RPBE are single points on those structures. optB88-vdW is close kin to rev-vdW-DF2, so their agreement shows little. RPBE has no dispersion, so it binds large fragments too weakly, to the slab and to each other. A star marks what is adsorbed. Energies are electronic, with no zero-point energy unless they say so. PET-MAD ran with D3 dispersion. The slab is Ru100, with its lowest 50 atoms held, in a cell of 1.59 nm² by 25 Å, with a dipole correction. Its k-mesh is 2×2 shifted for structures and 3×3 shifted for energies, which are extrapolated from a Gaussian smearing of 0.2 eV. Each energy had a search for lower electronic states. rev-vdW-DF2's also tested for a magnet, and the other methods have spin only where it found one. In a bond or a structure the slab's atoms are marked (s) and the layer's (l), and z is from the slab's highest atom under the layer alone. Atoms count as bonded within 1.22 times the sum of their covalent radii plus 0.1 Å, and hollows of different stacking aren't told apart. Wavenumbers are with the slab held still, so by the reduced mass the stretch of a bond to one of its atoms is too low, by up to about half where that atom is much the lighter. The layer is held still too, so the stretch of a heavy atom's bond to one of its light atoms can be several times too low. The layer's copies are spectators, and whatever the equation names is added to them. Every structure has that same count, which stay whole on the slab but are arranged anew, and its energy is taken against the layer alone, as its own search arranged it, which needn't be the lowest way. What is added can squeeze the spectators into the rest of a small cell, which can cost more than on a wide face at this coverage. Only a metal atom that is added, bare or in a complex, may bond to spectators, and not if one of its ligands is their like. Any other bond to one counts as another species, and so as another step. Whether such a layer would form, or last at a process's temperature, isn't tested here.", "the_layer_alone_in_rev-vdW-DF2": {"copies_by_their_bonds": {"C to 1 Ru (×2); C to 2 Ru; O to 2 Ru (×2)": 2}}, "known_errors": ["Against 9 binding energies of H, O and small molecules on Ru, Rh and Ir, derived from measurements, the mean absolute error was 0.33 eV (29% of the mean size) in rev-vdW-DF2, 0.49 (43%) in r²SCAN+rVV10, 0.33 (29%) in optB88-vdW and 0.29 (25%) in RPBE. In rev-vdW-DF2, all of them were too strong. RPBE's error is mostly that of NH₃ and two alkanes, which it binds too weakly or not at all. In rev-vdW-DF2, 7 differences between them of over 0.2 eV (0.61 on average) were 25% off, and 100% had the right sign. So rev-vdW-DF2 missed our pass mark (0.2 eV and 25%, with differences under 50% off and 85% right in sign). Trends between faces are barely tested. No measured case had a halogen, a precursor or a large ligand, or was on Mo or a compound.", "That check is of clean faces. Among spectators only two values were checked, water's binding among O on Ru and CO's barrier to burning among O on Rh (with 0.44 of a layer, against the measured 0.5), and the mean absolute error was 0.18 eV (20% of the mean size) in rev-vdW-DF2, 0.33 (37%) in r²SCAN+rVV10, 0.18 (21%) in optB88-vdW and 0.27 (30%) in RPBE. These are too few for a pass.", "A lower arrangement may exist. A fragment that is no step's reactant has seldom had such a start.", "Of 161 random states and tops on covered faces, a search twice as long from another seed found one lower by over 0.1 eV for 29 (18%), by 1.12 eV at most, and only a higher one for 25. It found one for 1 of the 2 that had none.", "In 14 random cases with no spin in the narrower cells, VASP's r²SCAN+rVV10 gave the saddles' heights over their two ends within 0.008 eV of this program's on average (1.0% of their mean size), and 0.04 eV at worst."], "search": "The learned potential PET-MAD relaxed 73 starts, and then 32 changes to the lowest. Some were set aside, as it broke up (4 starts). Another learned potential relaxed the lowest again. DFT relaxed 4 of the proposed structures.", "reaction": "chd(g) → chd*", "its_energy_eV": {"covered": {"rev-vdW-DF2": -2.75, "r²SCAN+rVV10": -3.12, "optB88-vdW": -2.62, "RPBE": -0.8, "range": "2.32 eV, 100% of their mean size (0.50 eV without RPBE)", "signs": "agree"}, "clean": {"rev-vdW-DF2": -2.48, "r²SCAN+rVV10": -2.89, "optB88-vdW": -2.29, "RPBE": -0.72}}, "rise_from_the_clean_face_eV": {"rev-vdW-DF2": -0.27, "r²SCAN+rVV10": -0.23, "optB88-vdW": -0.34, "RPBE": -0.08, "range": "0.26 eV, 113% of their mean size (0.11 eV without RPBE)", "signs": "agree"}, "in_rev-vdW-DF2": {"bonded": "C to 1 Ru (×4); H to 1 Ru", "bonded_on_the_clean_face": "C to 1 Ru (×3); C to 2 Ru; H to 1 Ru", "bonds_to_the_slab_Å": {"C1–Ru(s)": [2.21], "C3–Ru(s)": [2.33], "C5–Ru(s)": [2.18], "H12–Ru(s)": [1.87], "C13–Ru(s)": [2.29]}, "own_bonds_Å": {"C1–C3": 1.46, "C3–C5": 1.44, "C5–C7": 1.51, "C7–C10": 1.53, "C10–H12": 1.16, "C1–C13": 1.42, "C10–C13": 1.51}, "bader_charge_e": -0.14, "bader_charges_e": {"C1": -0.11, "C3": -0.16, "C5": -0.11, "C7": 0.06, "C10": -0.01, "C13": -0.13}, "work_function_eV": {"the_layer_alone": 5.59, "with_it": 5.11}, "wavenumbers_cm-1": "83 96 119 202 245 301 374 415 506 532 558 703 800 811 829 849 886 895 943 976 998 1058 1078 1103 1137 1187 1235 1288 1312 1352 1370 1402 1416 1540 2246 2881 2920 2937 2939 3024 3037 3097", "to_the_nearest_spectators_Å": ["H2–O(l) 2.16", "H4–O(l) 2.24"], "structure_Å": "C1 0.00 0.00 2.09; H2 -0.27 1.00 2.42; C3 -1.06 -0.98 1.96; H4 -2.09 -0.64 2.15; C5 -0.77 -2.38 2.16; H6 -1.62 -3.00 2.46; C7 0.52 -2.71 2.88; H8 0.77 -3.77 2.77; H9 0.34 -2.54 3.96; C10 1.71 -1.84 2.46; H11 2.47 -1.82 3.26; H12 2.36 -2.45 1.71; C13 1.36 -0.41 2.11; H14 2.08 0.34 2.46; Ru(s) 0.69 0.12 -0.01; Ru(s) -0.74 -2.18 -0.02; Ru(s) 2.01 -2.19 -0.10; O(l) 0.71 2.75 1.62; O(l) -4.23 -1.09 1.64"}, "notes": ["Some of the clean face's values are from a cell of another width."], "run_times": ["a search for a fragment's layers with the learned potential PET-MAD (212 atoms): 6,185 s on 16 vCPUs (AMD EPYC).", "anneals by molecular dynamics, and relaxations with a learned potential, and not DFT (128 atoms): 89 s on one shared H100.", "relaxations with a learned potential, and not DFT, 2 runs (128 to 142 atoms): 2 s each on one shared H100.", "rev-vdW-DF2 relaxation of a slab in our DFT code, 8 runs (128 to 142 atoms): 179 to 1,046 s each on 16 vCPUs (AMD EPYC, Intel Xeon).", "a run of our DFT code that needed more memory (128 atoms): 363 s on 16 vCPUs (AMD EPYC).", "rev-vdW-DF2 single point on a slab in our DFT code, with a search for lower electronic states (128 atoms): 447 s on 32 vCPUs (AMD EPYC).", "a search for a fragment's poses with the learned potential PET-MAD (114 atoms): 1,292 s on 16 vCPUs (Intel Xeon).", "a search for a fragment's poses among spectators with the learned potential PET-MAD (142 atoms): 632 s on 16 vCPUs (AMD EPYC).", "rev-vdW-DF2 single point on a slab in our DFT code, with a search for lower electronic states, 4 runs (128 to 142 atoms): 69 to 3,061 s each on 16 vCPUs (AMD EPYC, Intel Xeon).", "r²SCAN+rVV10 single point on a slab in our DFT code, with a search for lower electronic states, 2 runs (128 to 142 atoms): 574 to 634 s each on 16 vCPUs (Intel Xeon).", "optB88-vdW single point on a slab in our DFT code, with a search for lower electronic states, 2 runs (128 to 142 atoms): 141 to 171 s each on 16 vCPUs (AMD EPYC, Intel Xeon).", "RPBE single point on a slab in our DFT code, with a search for lower electronic states, 2 runs (128 to 142 atoms): 119 to 134 s each on 16 vCPUs (AMD EPYC, Intel Xeon).", "rev-vdW-DF2 force constants of an adsorbate by finite differences in our DFT code, 3 runs (142 atoms): 1,382 to 2,269 s each on 16 vCPUs (AMD EPYC, Intel Xeon)."]}